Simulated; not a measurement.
{"formula": "Rh5IrB4", "space_group": "C2/m", "property": "relaxed structure and formation energy", "method": {"name": "r²SCAN", "program": "dft", "known_error": "On alloys and other crystals with few anions or none in our tests, it missed measured formation enthalpies by 0.05 eV per atom and volumes by 1.5% on average. Its competing phases and elements may have used any of our builds. Put on one zero, their energies agreed within 0.13 meV per atom in nine of ten, but about one magnetic run in fifty ended in another state."}, "notes": ["A learned potential took the relaxation's first steps, and DFT finished it. No distortion of lower symmetry was looked for, except any that an order of spins or orbitals brings, so the crystal may be unstable against one.", "The values with spin–orbit coupling rest on a further run, with no atom moved. All the others leave it out.", "The hull is built from a list of measured and predicted phases of these elements, in the same method. Most of those were relaxed by a learned potential and then loosely by DFT, which in a few left the potential's cell as it was.", "In our tests the cohesive energies of 22 transition metals missed by 0.4 eV per atom on average, and a compound carries its elements' errors in proportion.", "The states at the Fermi level are averaged over about 0.1 eV.", "A label such as Rh1 counts that element's sites, in the structure's order.", "The formation energy is relative to fcc Rh, fcc Ir and α-rhombohedral B.", "Our list of phases has no other structure of this formula, so none was compared."], "caution": "Some of these results are doubtful; see the notes after them.", "values": {"formation_energy_eV_per_atom": -0.332, "energy_above_hull_meV_per_atom": 39, "cohesive_energy_eV_per_atom": 6.24, "band_gap_eV": 0.0, "states_at_fermi_level_per_eV_per_atom": 0.47, "unenhanced_sommerfeld_coefficient_mJ_per_K2_per_mol_of_atoms": 1.11, "density_g_per_cm3": 11.1, "volume_Å3_per_atom": 11.22, "magnetic_order": "none", "formation_energy_with_spin_orbit_eV_per_atom": -0.327, "band_gap_with_spin_orbit_eV": 0.0, "states_at_fermi_level_with_spin_orbit_per_eV_per_atom": 0.48, "dimensions_of_bonding": 3, "is_polar": false, "nearest_neighbours_Å": {"Rh–B": 2.04, "Ir–B": 2.22}, "neighbours": {"Rh1": "6 B (4 at 2.21 and 2 at 2.32 Å), 2 Ir at 2.80 Å and 6 Rh (4 at 2.81 and 2 at 2.92 Å) [RhB₆ octahedron, angles 83 to 97°]", "Rh2": "4 B (1 at 2.07, 2 at 2.09 and 1 at 2.60 Å), 8 Rh at 2.80 to 2.94 Å and 2 Ir at 2.82 Å", "Rh3": "3 B (1 at 2.04 and 2 at 2.10 Å) and 10 Rh at 2.80 to 2.94 Å", "Ir": "6 B (4 at 2.22 and 2 at 2.33 Å), 6 Rh (2 at 2.80 and 4 at 2.82 Å) and 2 Ir at 2.92 Å [IrB₆ octahedron, angles 82 to 98°]", "B1": "6 Rh (5 at 2.09 to 2.32 and 1 at 2.60 Å) and 1 Ir at 2.33 Å", "B2": "4 Rh (1 at 2.04, 1 at 2.07 and 2 at 2.21 Å) and 2 Ir at 2.22 Å"}, "lowest_mixture_of_other_formulas": [{"formula": "Rh5B4", "space_group": "P6_3/mmc", "share_of_atoms": 0.9, "formation_energy_eV_per_atom": -0.413, "structure_is_from": "the Materials Project"}, {"formula": "Ir", "share_of_atoms": 0.1}], "energy_above_that_mixture_meV_per_atom": 39}, "structure": {"cell": {"a": 13.981, "b": 2.918, "c": 5.596, "beta": 100.71}, "sites": [["Rh", "2a", 0, 0, 0], ["Rh", "4i", 0.3244, 0, 0.4204], ["Rh", "4i", 0.3252, 0, 0.921], ["Ir", "2c", 0, 0, 0.5], ["B", "4i", 0.1352, 0, 0.3113], ["B", "4i", 0.4343, 0, 0.2187]], "relaxed_in": "r²SCAN", "before_relaxation": {"source": "a calculated one from the Alexandria database", "space_group": "C2/m", "cell": {"a": 15.507, "b": 2.857, "c": 5.671, "beta": 111.11}, "sites": [["Rh", "2a", 0, 0, 0], ["Rh", "4i", 0.3293, 0, 0.3303], ["Rh", "4i", 0.3298, 0, 0.8334], ["Ir", "2c", 0, 0, 0.5], ["B", "4i", 0.1265, 0, 0.3744], ["B", "4i", 0.4332, 0, 0.1843]]}}, "notes_on_the_results": {"notes": ["The crystal's relaxation moved far from the starting structure.", "No lower state came from starting with parallel or opposed spins."]}, "run_times": {"relaxation_and_ground_state": ["The learned potential PET-MAD, first guess at the structure, which DFT may not use (10 atoms): 13 s on 4 vCPUs (Intel Xeon).", "r²SCAN single point, 4 runs (10 atoms): from 13 s (360 k-points, light settings) to 16 s (80 k-points, spin-polarised) on 4 vCPUs, summing to 56 s.", "r²SCAN single point, 9 runs: from 7 s (10 atoms, 360 k-points, spin-polarised, light settings) to 23 s (20 atoms, 192 k-points, spin-polarised, light settings) on 16 vCPUs (AMD EPYC), summing to 1.9 min.", "r²SCAN relaxation, 3 runs (10 atoms): from 13 s (405 k-points, 4 steps) to 18 s (320 k-points, 12 steps) on 16 vCPUs (AMD EPYC), summing to 48 s.", "r²SCAN single point with band energies (10 atoms, 450 k-points, bands at 514 k-points): 15 s on 16 vCPUs (AMD EPYC).", "r²SCAN single point with density of states (10 atoms, 200 k-points, 1,600-point k-mesh for the density of states): 11 s on 16 vCPUs (AMD EPYC).", "r²SCAN+SOC single point with density of states (10 atoms, 200 k-points, 1,600-point k-mesh for the density of states): 35 s on 16 vCPUs (AMD EPYC).", "Together these used 65 vCPU-minutes."]}}